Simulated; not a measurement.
{"formula": "ScZrTiIn", "space_group": "P4/nmm", "property": "plasma frequency and Fermi velocity", "method": {"name": "r²SCAN", "program": "The DFT code and BoltzTraP2 26.3.1", "known_error": "In our tests on 28 metals, its plasma frequencies missed the measured ones by 13% in the median and were mostly too high, most of all in the magnets Fe and FeSn, at 1.7 and 2.6 times the measured."}, "notes": ["BoltzTraP2 interpolated the bands from 448 irreducible k-points. The sums over the Fermi surface are at 300 K, without spin–orbit coupling, averaged over magnetic domains. The plasma frequency is Drude's, unscreened. All electrons are taken to have one mean free path λ, which isn't calculated. Correlations that make electrons heavier are left out.", "These are the figures of the magnetic order that is given, and can change much with that order.", "The remaining notes are on the crystal's structure and ground state.", "r²SCAN can give a metal moments that are too large, or that the real one lacks, and can choose the wrong order."], "caution": "The crystal's structure or ground state is in some doubt; see the notes after the results.", "values": {"plasma_frequency_eV": 1.73, "rms_fermi_velocity_1e5_m_per_s": 1.69, "resistivity_times_mean_free_path_1e-16_ohm_m2": 30.1, "lowest_plasma_frequency_eV": 1.68, "highest_plasma_frequency_eV": 1.81, "resistivity_times_mean_free_path_along_best_axis_1e-16_ohm_m2": 27.2, "resistivity_times_mean_free_path_along_worst_axis_1e-16_ohm_m2": 31.8}, "structure": {"origin_choice": 2, "cell": {"a": 4.313, "c": 9.139}, "sites": [["Sc", "2a", 0.75, 0.25, 0], ["Zr", "2c", 0.25, 0.25, 0.2654], ["Ti", "2b", 0.75, 0.25, 0.5], ["In", "2c", 0.25, 0.25, 0.7371]], "relaxed_in": "r²SCAN", "starting_structure": "a calculated one from the Alexandria database"}, "ground_state": {"method": "r²SCAN", "program": "dft", "energy_above_hull_meV_per_atom": 97, "magnetic_order": "antiferromagnetic"}, "notes_on_the_results": {"notes": ["The plasma frequency is 1.68 eV in the ab plane and 1.81 along c, with a root mean square of 1.73. On their own k-mesh, these sums have 0.85 states per eV and atom at the Fermi level.", "The resistivity times λ is 31.8 × 10⁻¹⁶ Ω m² in the ab plane and 27.2 along c, with a harmonic mean of 30.1.", "The remaining notes are on the crystal's structure and ground state.", "In its magnetic order, a distortion strains the crystal by up to 0.7% and shifts atoms by up to 0.03 Å, which is averaged out in the structure that is given."]}, "run_times": {"this_property": ["r²SCAN single point with band energies, 5 runs (16 atoms, 256 k-points, spin-polarised): from 60 s (bands at 70 k-points) to 2.7 min (bands at 448 k-points) on 16 vCPUs (Intel Xeon), summing to 9.7 min.", "BoltzTraP2, band interpolation and Boltzmann transport, 3 runs (16 atoms): from 3 s (24 bands, 70 irreducible k-points) to 5 s (26 bands, 448 irreducible k-points) on 4 vCPUs (AMD EPYC), summing to 12 s.", "Together these used 2.6 vCPU-hours."]}}